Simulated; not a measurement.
{"material": "Fm-3m Pd(111) on R-3m PtCoO₂(0001)", "family": "joints between two conductors", "design": {"substrate": "PtCoO2", "film": "Pd", "fit": 1}, "method": "One abrupt interface between two stoichiometric slabs in vacuum, at 0 K, with the film strained to the substrate. Indices are on the axes of each space group's standard setting. Each crystal was relaxed beforehand in r²SCAN+rVV10 in VASP. The learned potential PET-MAD ranked its faces and endings, and with D3 chose the arrangement, and but for magnetic metals and some other magnets set the film's thinning and inner displacements and each slab's far face, which DFT holds as they are. r²SCAN+rVV10 in our DFT code (PAW, 480 eV, dipole correction) relaxed up to 6 Å on each side of the interface, and the same atoms of each slab alone, for up to three pairs of endings. The values are those of the pair with the highest work of separation less the cost of its two cuts, which is the potential's less what the bare slabs gain in DFT.", "check_against_measurements": {"summary": "The works were compared with published values for 30 pairs. The 6 pairs of solid elements, whose values rest on estimated surface energies, were 0.27 J/m² off (root mean square), but the 24 of a metal on a carbide, nitride or boride, mostly measured as liquid drops and then raised by 28% (the median by which the solid metals' calculated surface energies exceed their liquids' measured surface tensions), were 1.3 J/m² too high on average, and their differences hardly beat predicting none (1.15 against 1.26 J/m²). The work functions of 41 faces, nearly all of elements, were 0.31 eV off, and 0.11 eV too low on average. Works between other compounds, and the distance, are unchecked. About a fifth of the library was added after this comparison: most of its magnets, ordered alloys and semimetals, every crystal of over 24 atoms, and those with Pr, Nd or a noble gas.", "properties": {"work of separation": {"bar": "missed, with an error in a change of 1.18 J/m², against a bar of 0.45 and 1.44 for predicting no change", "least_change_taken_as_resolved": "1.45 J/m²"}, "contact potential": {"bar": "missed, with an error in a change of 0.41 eV, against a bar of 0.30 and 0.82 for predicting no change", "least_change_taken_as_resolved": "0.45 eV"}}}, "warnings": ["Nothing tests how far the two crystals would react in time, or whether this interface could be grown. Other faces, endings or oxygen contents can give very different values."], "substrate": {"formula": "PtCoO2", "space_group": "R-3m", "lattice_lengths_A": [2.815, 2.815, 17.819], "face": "(0001)", "cells_in_the_ending": 1, "outer_planes_before_relaxing": "Pt, O at 2.0 Å, Co at 3.0 Å", "on_the_relaxed_bare_face": "each element's outermost atom lies at a depth of 0.0 Å for Pt, 2.0 Å for O and 3.0 Å for Co", "bare_work_function_eV": 5.27}, "film": {"formula": "Pd", "space_group": "Fm-3m", "lattice_lengths_A": [3.897, 3.897, 3.897], "face": "(111)", "cells_in_the_ending": 1, "outer_planes_before_relaxing": "Pd, Pd at 2.3 Å", "note": "The lattice lengths are the unstrained crystal's, and the bare levels the strained film's.", "bare_work_function_eV": 5.24}, "fit": "1 cell of Pd(111) on 1 of PtCoO₂(0001), with [1-10] along [1-210], in 6.9 Å² and 14 atoms; the film is strained by +2.2% and +2.2% in the plane and −1.8% along its normal", "values": {"work_of_separation_J_per_m2": 5.12, "shortest_distance_across_A": 2.75, "contact_potential_eV": -0.02}, "standard_errors": {}, "definitions": {"work_of_separation_J_per_m2": "The energy to part the interface into two relaxed slabs, with the film still strained.", "shortest_distance_across_A": "The shortest distance between an atom of the substrate and one of the film.", "contact_potential_eV": "The film's work function less the substrate's, on the bare faces that join."}, "search": ["the learned potential PET-MAD, with D3's dispersion, relaxed 32 placings of 2 pairs of endings, and has a work of separation of 5.12 J/m² for this one", "PtCoO₂ ends, before relaxing and in one cell of its face, in Pt, O at 2.0 Å, Co at 3.0 Å"], "other_endings": [], "bonding": "shortest distance across 2.75 Å (Pd–Pt, the film's atom first); contacts within 1.17 times their covalent radii and 0.7 Å of both atoms' shortest: Pd–Pt 43.7 per nm² at 2.75–2.77 Å", "structure": {"cell_A": [[2.815, 0.0, 0.0], [-1.408, 2.438, 0.0], [0.0, 0.0, 36.0]], "symbols": "O Co O Pt O Co O Pt Pd Pd Pd Pd Pd Pd", "substrate_atoms": 8, "positions_from_the_learned_potential_A": [[1.41, 0.81, 6.51], [0.0, 1.62, 7.38], [-1.41, 2.44, 8.37], [1.41, 2.44, 10.34], [-0.0, 0.0, 12.35], [1.41, 0.82, 13.31], [-0.0, 1.63, 14.26], [-0.0, 1.62, 16.33], [-0.01, 1.64, 29.49], [2.81, 0.01, 27.29], [1.4, 0.82, 25.11], [-0.01, 1.64, 22.92], [-0.0, 0.01, 20.73], [1.41, 0.82, 18.53]], "relaxed_positions_A": [[1.41, 0.81, 6.51], [0.0, 1.62, 7.38], [-1.41, 2.44, 8.37], [1.41, 2.44, 10.34], [-0.0, 0.0, 12.35], [1.41, 0.82, 13.31], [-0.0, 1.63, 14.27], [-0.02, 1.64, 16.33], [0.01, 1.63, 29.52], [2.82, 0.0, 27.31], [1.41, 0.82, 25.13], [-0.01, 1.64, 22.94], [-0.0, 0.01, 20.75], [1.41, 0.82, 18.56]], "largest_force_eV_per_A": 0.031}, "run_times": ["structure search with the learned potential PET-MAD and D3 (14 atoms): 95 s on 16 vCPUs (AMD EPYC).", "r²SCAN+rVV10 relaxation of a slab in our DFT code, 3 runs (6 to 14 atoms): 17 to 70 s each on 16 vCPUs (AMD EPYC, Intel Xeon).", "r²SCAN+rVV10 single point of a slab in our DFT code, 3 runs (6 to 14 atoms): 13 to 58 s each on 16 vCPUs (Intel Xeon)."]}